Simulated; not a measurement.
{"formula": "MgMoO4", "space_group": "C2/m", "property": "relaxed structure and ground state", "method": {"name": "MS2", "program": "VASP 6.6.1", "in_general": "The crystal is relaxed with density functional theory in VASP, a plane-wave PAW code, using MS2, a meta-GGA functional, with spin. DFT starts from a learned potential's guess (PET-MAD or PET-OMat) where that lies near the starting structure, and from the starting structure too where the guess goes far. A few collinear magnetic orders are tried wherever a moment survives, and the relaxation keeps the starting symmetry unless such an order lowers it. All this is at 0 K, for perfectly ordered crystals, without zero-point energy, spin–orbit coupling, a Hubbard U or long-range dispersion forces. VASP gives the energies, forces and stresses, and our own optimiser moves the atoms and the cell, with the stress corrected for the finite cutoff. In our tests, runs on one structure settled in states up to 0.17 eV per atom apart, and volumes were up to 8% too small."}, "structure": {"cell": {"a": 10.277, "b": 9.27, "c": 7.034, "beta": 107.06}, "sites": [["Mg", "4g", 0, 0.1791, 0], ["Mg", "4i", 0.2009, 0, 0.3576], ["Mo", "4h", 0, 0.2497, 0.5], ["Mo", "4i", 0.2697, 0, 0.9048], ["O", "4i", 0.1404, 0, 0.0394], ["O", "4i", 0.1995, 0, 0.6449], ["O", "8j", 0.0419, 0.1525, 0.3035], ["O", "8j", 0.1343, 0.344, 0.0283], ["O", "8j", 0.1419, 0.3557, 0.6086]], "relaxed_in": "MS2", "starting_structure": "a measured one from the Crystallography Open Database", "before_relaxation": {"space_group": "C2/m", "cell": {"a": 10.157, "b": 9.246, "c": 7.03, "beta": 105.9}, "sites": [["Mg", "4g", 0, 0.1766, 0], ["Mg", "4i", 0.1986, 0, 0.3593], ["Mo", "4h", 0, 0.2534, 0.5], ["Mo", "4i", 0.2712, 0, 0.9047], ["O", "4i", 0.1393, 0, 0.0383], ["O", "4i", 0.2003, 0, 0.6318], ["O", "8j", 0.0387, 0.1513, 0.3036], ["O", "8j", 0.1309, 0.3482, 0.0225], ["O", "8j", 0.1342, 0.3573, 0.6113]]}}, "values": {"volume_Å3_per_atom": 13.35, "density_g_per_cm3": 3.82, "formation_energy_eV_per_atom": -2.333, "band_gap_eV": 3.97, "least_direct_gap_eV": 3.99, "magnetic_order": "none"}, "measured": ["Measured at 293 K: a = 10.157 Å, b = 9.246 Å, c = 7.030 Å and β = 105.90° (Gemmi et al., Journal of Applied Crystallography, 2015; COD 2300504). The relaxed volume is 0.9% larger. In the measured cell, the relaxed fractional coordinates put every atom within 0.10 Å of its measured place."], "notes_on_the_results": {"notes": ["Relaxed MgMoO₄: space group C2/m, 24 atoms in the primitive cell, 13.35 Å³ per atom, 3.82 g/cm³", "Neighbours: Mg1 and Mg2 have 6 O at 2.02 to 2.16 Å [MgO₆ octahedron, angles 80 to 99°]. Mo1 and Mo2 have 4 O at 1.74 to 1.84 Å [MoO₄ tetrahedron, angles 105 to 120°]. O1 has 1 Mo at 1.84 Å and 3 Mg (1 at 2.14 and 2 at 2.16 Å). O2, O4 and O5 have 1 Mo at 1.74 to 1.76 Å and 1 Mg at 2.02 to 2.06 Å. O3 has 1 Mo at 1.80 Å and 2 Mg at 2.06 and 2.11 Å. The shortest Mg–Mg distance is 3.21 Å and Mg–Mo 3.44 Å.", "Formation energy: −2.333 eV per atom, from hcp Mg (space group P6_3/mmc), bcc Mo (space group Im-3m) and O₂ molecules.", "Magnetism: no moments survive from a start with parallel spins.", "Band gap (MS2): 3.97 eV, indirect, from the zone-boundary point k = (1, 0, 0) to Γ. The least direct gap is 3.99 eV, at Γ. Here k is in the reciprocal axes of the conventional cell."]}, "run_times": {"this_calculation": ["VASP, MS2 single point (24 atoms, 18 k-points, spin-polarised, light settings): 9.4 min on 4 vCPUs (AMD EPYC).", "VASP, MS2 single point (24 atoms, 75 k-points): 3.3 min on 16 vCPUs (AMD EPYC).", "The learned potential PET-OMat, finite-difference Hessian to precondition DFT's relaxation (24 atoms): 16 s on 4 vCPUs (Intel Xeon).", "VASP, MS2 relaxation (24 atoms, 18 k-points, 5 steps): 5.0 min on 16 vCPUs (AMD EPYC).", "VASP, MS2 single point with band energies (24 atoms, 36 k-points, bands at 131 k-points): 19 min on 16 vCPUs (AMD EPYC).", "Together these used 7.9 vCPU-hours."]}}